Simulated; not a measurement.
{"formula": "Na2ZnGe2Se6", "space_group": "I4/mcm", "property": "the gap in a hybrid that is tuned to an exact condition in this crystal", "method": {"name": "an optimally tuned hybrid, starting from the crystal as relaxed in r²SCAN+rVV10", "program": "Our DFT code; Quantum ESPRESSO 7.5 and the patched development version 8.0dev_s227 for the tuning; Wannier90 4.0.3", "run_in": "an optimally tuned hybrid with spin–orbit coupling", "in_general": "It is a PBE-based variant of Wing et al.'s hybrid (arXiv:2012.03278). Exact exchange has a share 1/ε∞ at long range. At short range it is tuned until removing an electron from a valence Wannier function costs its level's depth. Elements beyond Ni bring spin–orbit coupling. On 16 simple solids' measured cells, ours missed measured gaps by 0.13 eV on average, 0.4 at worst, allowing for omitted zero-point motion. Quantum ESPRESSO gives the energies, Wannier90 the function, pydefect the images' term and our DFT code the bands. Our own scripts find the share and the function's level and spread, and take spin–orbit coupling and off-mesh edges from a simpler hybrid.", "caveats": ["With r²SCAN's permittivity in place of a hybrid's, this version's gaps lay 0.1 eV under the published method's on average in 16 solids, and 0.3 eV under at most."]}, "notes": ["The crystal as relaxed in r²SCAN+rVV10 was calculated, with no atom moved, in a hybrid based on PBE whose share of exact exchange changes smoothly with the distance between electrons, from one value to another, and is half-way at 1.3 Å. That distance, set by a range parameter of 0.2 per bohr, is held fixed. Quantum ESPRESSO and Wannier90 tuned the share, and our DFT code gave the bands."], "structure": {"cell": {"a": 7.745, "c": 18.72}, "sites": [["Na", "8f", 0, 0, 0.1163], ["Zn", "4b", 0, 0.5, 0.25], ["Ge", "8g", 0, 0.5, 0.0857], ["Se", "8h", 0.164, 0.664, 0], ["Se", "16l", 0.1691, 0.6691, 0.3379]], "relaxed_in": "r²SCAN+rVV10", "starting_structure": "a measured one from the Crystallography Open Database"}, "values": {"band_gap_by_the_optimally_tuned_hybrid_in_eV": 2.86, "excess_of_the_least_direct_gap_over_the_band_gap_by_the_optimally_tuned_hybrid_in_eV": 0.2, "tuned_share_of_exact_exchange_at_short_range_in_%": 36.9, "spread_of_the_Wannier_function_that_it's_tuned_on_in_Å²": 2.14}, "notes_on_the_results": {"notes": ["At long range the share is 17.3%, the inverse of the electronic permittivity, which by perturbation theory in r²SCAN is 5.78, the mean of the principal values 5.15, 5.15 and 7.03.", "The share at short range was tuned on a Wannier function of the topmost isolated valence bands (16 per formula unit). Of the functions nearest to Se, which make up 93% of the levels near the valence top, it had the highest mean level in a first trial. Its centre is at Se, and its spread is 2.14 Å².", "In exact theory, taking an electron out of the highest filled level costs just that level's depth. A solid's bands are too spread out to show whether a hybrid obeys this, so it is asked of the function. In a cell of 44 atoms, with 0.34 eV added for the hole's periodic images, taking the electron out cost 0.19 eV more than the depth at a share of 27%, and 0.02 eV more than the depth at a share of 36%. A straight line through those gives the tuned share, 36.9%. An error of a tenth in the images' term would move that by 1.8 points.", "Band gap in the tuned hybrid, with spin–orbit coupling: 2.86 eV, indirect, from a point near k = (0.22, 0.22, 0) to the zone-boundary point k = (0, 0, 1). The least direct gap is 3.06 eV, at the zone-boundary point k = (0, 0, 1). Without the coupling the band gap is 2.89 eV. The change that the coupling makes was found on a coarser k-mesh. Here k is in the reciprocal axes of the conventional cell."]}, "run_times": {"this_calculation": ["Our DFT code, r²SCAN DFPT permittivity and Born charges with their ground state (22 atoms, 32 k-points, further k-points of its own for the field's response): 46 s on 16 vCPUs (AMD EPYC).", "pydefect, image-charge correction: 1 s on 4 vCPUs (Intel Xeon).", "Our DFT code, PBE-based global hybrid single point with band energies, 2 runs (22 atoms, bands at 7 k-points): 2.0 min (9 k-points) and 5.7 min (3×3×3 k-mesh) on 16 vCPUs (AMD EPYC).", "Our DFT code, range-separated hybrid single point, 2 runs (22 atoms): 51 s (9 k-points) and 94 s (3×3×3 k-mesh) on 16 vCPUs.", "Our DFT code, r²SCAN+SOC single point with band energies (22 atoms, 16 k-points, with a search for the band edges over many further k-points): 46 s on 16 vCPUs (AMD EPYC).", "Our DFT code, PBE-based global hybrid+SOC single point with band energies (22 atoms, 9 k-points, bands at 3 k-points): 7.3 min on 32 vCPUs (AMD EPYC)."]}}